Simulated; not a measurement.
{"formula": "NdScSb", "space_group": "I4/mmm", "property": "surface energy and work function", "of": {"face": "(0 0 1)", "termination": "Nd, with Sb at 0.81 Å beneath it as cut"}, "method": {"name": "r²SCAN+rVV10 on a slab", "program": "our DFT code", "known_error": "In our r²SCAN tests on four faces of Fe and Ni, work functions were 0.25 to 1.0 eV too low, and Fe's mean surface energy matched measurement; other magnets' are untested."}, "notes": ["The slab was started in the crystal's magnetic order, and no other was tried at the face.", "The surface stress is rough: in our test on one face of a metal, it went from 0.8 to 1.9 N/m with the mesh and the thickness.", "The moments are sizes, for each element's outermost atoms, however deep those lie. Each is within a sphere whose radius is about 0.4 of its atom's shortest bond, so a change in that bond at the face changes the value by that alone.", "The cut breaks 20.2 Nd–Nd (4.00 Å) and 10.1 Nd–Sb (3.27 Å) bonds per nm², for the two new faces together.", "The slab is bare and stoichiometric. A learned potential (PET-OMat) chose its cut and starting positions, from which r²SCAN+rVV10 relaxed it. A reconstruction may have been missed, and no other thickness was tried.", "The values leave out spin–orbit coupling.", "The remaining notes are on the crystal's structure and ground state.", "Nd is calculated as trivalent, with its 4f electrons held in the core, so their moment and levels are left out. Its PAW file is pslibrary's, regenerated with an added f projector that was set by agreement with VASP.", "The ground state's values with spin–orbit coupling are our DFT code's without it, plus the changes that VASP finds in r²SCAN, since our DFT code can't add it with our PAW files that hold 4f electrons in the core.", "r²SCAN+rVV10 can give a metal moments that are too large, or that the real one lacks, and can choose the wrong order."], "values": {"surface_energy_J_per_m2": 0.91, "work_function_eV": 2.57, "tensile_surface_stress_averaged_over_directions_N_per_m": 0.4, "outer_atoms_move_out_from_slab_middle_A": {"Nd": -0.15}, "moment_within_spheres_of_topmost_atoms_μB": {"Sc": 0.62}, "their_moment_within_spheres_in_the_crystal_μB": {"Sc": 0.52}}, "structure": {"cell": {"a": 4.453, "c": 16.477}, "sites": [["Nd", "4e", 0, 0, 0.1754], ["Sc", "4c", 0, 0.5, 0], ["Sb", "4e", 0, 0, 0.3735]], "relaxed_in": "r²SCAN+rVV10", "starting_structure": "a calculated one from the Materials Project", "slab": {"atoms": 12, "thickness_A": 16.5, "surface_cell": {"a": 4.45, "b": 4.45, "gamma": 90.0}}}, "ground_state": {"method": "r²SCAN+rVV10", "program": "our DFT code", "energy_above_hull_meV_per_atom": 0, "magnetic_order_without_4f_moments": "antiferromagnetic"}, "run_times": {"this_property": ["The learned potential PET-OMat, first guess at the structure, which DFT may not use (12 atoms): 9 s on 4 vCPUs (Intel Xeon).", "The learned potential PET-OMat, screening and relaxations of candidate slabs, 3 runs (at most 96 atoms): from 43 s (1 face) to 2.2 min (12 faces) on 16 vCPUs (AMD EPYC), summing to 3.7 min.", "Our DFT code, r²SCAN+rVV10 relaxation in a fixed cell, 6 runs (spin-polarised, cell with vacuum): from 35 s (12 atoms, 81 k-points, 4 steps) to 12 min (36 atoms, 27 k-points, 8 steps) on 16 vCPUs (AMD EPYC), summing to 41 min.", "Our DFT code, r²SCAN+rVV10 single point, 9 runs (spin-polarised): from 26 s (12 atoms, 676 k-points) to 25 min (36 atoms, 52 k-points, cell with vacuum) on 16 vCPUs (AMD EPYC), summing to 72 min.", "Together these used 31 vCPU-hours.", "These runs were for 6 cuts of its faces together."]}}